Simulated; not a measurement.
{"formula": "Sr3YCo2O8", "space_group": "Pm", "property": "magnetic ground state among collinear orders", "method": {"name": "r²SCAN+U (U = 2.3 eV on Co)", "program": "dft", "known_error": "On oxides and halides with a U in our tests, it told rightly whether a magnet has a net moment or is an antiferromagnet in 158 of 184, missed measured ordered moments by 0.3 μB on average, and gave an order to 10 of 11 that really have none. Its competing phases and elements may have used any of our builds. Put on one zero, their energies agreed within 0.13 meV per atom in nine of ten, but about one magnetic run in fifty ended in another state."}, "notes": ["The moments are spins alone, and a site's is that within a sphere whose radius is about 0.4 of its atom's shortest bond.", "A label such as Co1 counts that element's sites, in the structure's order.", "The polarisation is averaged over about 0.1 eV.", "With a U, an order of the d orbitals can distort a crystal far more than it really does."], "caution": "Some of these results are doubtful; see the notes after them.", "values": {"magnetic_order": "ferromagnetic", "kind_of_order_is_decided_in_this_method": false, "net_moment_μB_per_formula_unit": 3.0, "magnetisation_T": 0.2, "site_moments_μB": {"Co1": 1.58, "Co2": 1.71, "O1": -0.05, "O2": -0.06, "O3": -0.13, "O4": -0.06, "O5": -0.06, "O6": -0.07}, "spin_polarisation_at_fermi_level_percent": 100, "whole_band_gap_of_the_insulating_spin_eV": 2.23, "list_of_orders": [{"order": "parallel spins", "energy_meV_per_magnetic_atom": 0}, {"order": "spins opposed in none of the Co1–Co2 pairs at 3.80 Å, none of the Co2–Co2 pairs at 5.38 Å and half of the Co1–Co2 pairs at 6.61 Å", "energy_meV_per_magnetic_atom": 0.2}, {"order": "spins opposed in none of the Co1–Co2 pairs at 3.80 Å, none of the Co2–Co2 pairs at 5.38 Å and all of the Co1–Co2 pairs at 6.61 Å", "energy_meV_per_magnetic_atom": 0.2}, {"order": "spins opposed in all of the Co1–Co2 pairs at 3.80 Å, none of the Co2–Co2 pairs at 5.38 Å and none of the Co1–Co2 pairs at 6.61 Å (0.3 to 1.6 μB on Co)", "energy_meV_per_magnetic_atom": 143}]}, "structure": {"cell": {"a": 5.386, "b": 5.372, "c": 6.627, "beta": 113.9}, "sites": [["Sr", "1a", 0, 0, 0], ["Sr", "1a", 0.2822, 0, 0.5716], ["Sr", "1b", 0.4915, 0.5, 0.9934], ["Y", "1b", 0.7935, 0.5, 0.5502], ["Co", "1a", 0.6388, 0, 0.2837], ["Co", "1b", 0.1378, 0.5, 0.2799], ["O", "1a", 0.4758, 0, 0.9717], ["O", "1a", 0.8072, 0, 0.601], ["O", "1b", 0.2627, 0.5, 0.5971], ["O", "1b", 0.9675, 0.5, 0.9298], ["O", "2c", 0.4087, 0.2607, 0.3044], ["O", "2c", 0.8847, 0.2572, 0.2849]], "relaxed_in": "r²SCAN+U (U = 2.3 eV on Co)", "starting_structure": "a calculated one from the Materials Project"}, "ground_state": {"method": "r²SCAN+U", "program": "dft", "energy_above_hull_meV_per_atom": 39}, "notes_on_the_results": {"notes": ["By their coarse meshes of k-points, the list's energies can be several meV off.", "The crystal's relaxation began in space group Amm2 with 14 atoms in the primitive cell, and didn't keep that symmetry.", "Another structure of this formula, one from the Materials Project in space group P1, lies 8 meV per atom below the crystal.", "The magnetic order is undecided, since the lowest states are too close to rank with confidence. One of them has opposed spins and no net moment, and the values are for another. The pairs that O bridges at over 140° are Co–O–Co at 3.80 Å (171 to 177°).", "This is the lowest state found from 20 collinear starts. The list's distances and energies, per Co, are from rougher runs with fewer k-points, on the structure relaxed from parallel spins. With the full k-points, and relaxed only where that promised a gain, the best other state of short period (spins opposed in none of the Co1–Co2 pairs at 3.80 Å, none of Co2–Co2 at 5.38 Å and all of Co1–Co2 at 6.61 Å) lies 1.5 meV per Co higher. An order that turns over less often, as with two layers up and two down, or unevenly, as with one spin in four, lies closer to parallel spins, at +0.9 meV per Co with the full k-points, but isn't counted as the best other state. The list leaves out further states, from +87 up.", "The electrons with a U may settle in several states, and this is the lowest that a search found in this cell. The orbitals with a U have less symmetry than the starting structure, and the atoms were free to follow. A run that starts from free atoms' orbitals, with high parallel spins, ends instead in an insulator with moments of 2.8 μB. That lies 45 meV per atom above the lowest state that a search of the orbitals finds, with both on a starting guess that a learned potential had relaxed and DFT hadn't.", "It is a half-metal, with its gap in the minority spin.", "The crystal comes out as a metal with its U, which suits insulators: a U favours moments, and an order of charges or orbitals that would open a gap can be missed."]}}